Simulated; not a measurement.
{"formula": "Ba2CaCu3F14", "space_group": "C2/c", "property": "magnetic ground state among collinear orders", "method": {"name": "r²SCAN", "program": "dft", "known_error": "On insulators without a U in our tests, it told rightly whether a magnet has a net moment or is an antiferromagnet in 124 of 135, missed measured ordered moments by 0.4 μB on average, and gave an order to 9 of 22 that really have none. Its competing phases and elements may have used any of our builds. Put on one zero, their energies agreed within 0.13 meV per atom in nine of ten, but about one magnetic run in fifty ended in another state."}, "notes": ["The moments are spins alone, and a site's is that within a sphere whose radius is about 0.4 of its atom's shortest bond.", "A label such as Cu1 counts that element's sites, in the structure's order."], "caution": "Some of these results are doubtful; see the notes after them.", "structure": {"cell": {"a": 13.589, "b": 5.303, "c": 14.627, "beta": 92.18}, "sites": [["Ba", "8f", 0.1947, 0.4489, 0.1183], ["Ca", "4e", 0, 0.9211, 0.25], ["Cu", "4a", 0, 0, 0], ["Cu", "8f", 0.1182, 0.4831, 0.3765], ["F", "8f", 0.0118, 0.4421, 0.6591], ["F", "8f", 0.0593, 0.0514, 0.1158], ["F", "8f", 0.081, 0.2938, 0.4809], ["F", "8f", 0.128, 0.1979, 0.2978], ["F", "8f", 0.1191, 0.2215, 0.9526], ["F", "8f", 0.1602, 0.3037, 0.7792], ["F", "8f", 0.2513, 0.0601, 0.5815]], "relaxed_in": "r²SCAN", "starting_structure": "a calculated one from the Materials Project"}, "values": {"magnetic_order": "antiferromagnetic", "kind_of_order_is_decided_in_this_method": true, "net_moment_μB_per_formula_unit": 0.0, "site_moments_μB": {"Cu1": [0.87, -0.87], "Cu2": [1.16, -1.16], "F1": [0.11, -0.11], "F2": [0.07, -0.07], "F3": [0.05, -0.05], "F4": [0.11, -0.11], "F5": [0.14, -0.14], "F6": [0.11, -0.11], "F7": [0.13, -0.13]}, "list_of_orders": [{"order": "the ground state's order (spins opposed in all of the Cu1–Cu2 pairs at 3.57 Å, none at 3.71 Å, all of the Cu2–Cu2 pairs at 4.84 Å, half of the Cu1–Cu2 pairs at 5.44 Å and none at 6.22 Å)", "energy_meV_per_magnetic_atom": -14.4}, {"order": "spins opposed in all of the Cu1–Cu2 pairs at 3.57 Å, all at 3.71 Å, none of the Cu2–Cu2 pairs at 4.84 Å, none of the Cu1–Cu2 pairs at 5.44 Å and all at 6.22 Å", "energy_meV_per_magnetic_atom": -0.6}, {"order": "spins opposed in all of the Cu1–Cu2 pairs at 3.57 Å, all at 3.71 Å, none of the Cu2–Cu2 pairs at 4.84 Å, all of the Cu1–Cu2 pairs at 5.44 Å and all at 6.22 Å", "energy_meV_per_magnetic_atom": 0}]}, "ground_state": {"method": "r²SCAN", "program": "dft", "energy_above_hull_meV_per_atom": 0}, "notes_on_the_results": {"notes": ["By their coarse meshes of k-points, the list's energies can be several meV off.", "Spins are opposed in all of the Cu1–Cu2 pairs at 3.55 Å and in none at 3.69 Å.", "This is the lowest state found from 21 collinear starts. The list's distances and energies, per Cu, are from rougher runs with fewer k-points, on the structure relaxed from parallel spins. With the two compared states relaxed and with the full k-points, this state lies 22 meV per Cu below the state that parallel spins led to. Some spins of a parallel start turned over by themselves, so there is no relaxed parallel state to compare with. The list leaves out further states, from +0.2 up.", "Without a U, the gap in r²SCAN of a compound with moments on an open d shell can be several times too narrow."]}}